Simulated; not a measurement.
{"formula": "Ti2Mo4In3C3", "space_group": "C2/c", "property": "plasma frequency and Fermi velocity", "method": {"name": "r²SCAN", "program": "The DFT code and BoltzTraP2 26.3.1", "known_error": "In our tests on 28 metals, its plasma frequencies missed the measured ones by 13% in the median and were mostly too high, most of all in the magnets Fe and FeSn, at 1.7 and 2.6 times the measured."}, "notes": ["BoltzTraP2 interpolated the bands from 3589 irreducible k-points. The sums over the Fermi surface are at 300 K, without spin–orbit coupling. The plasma frequency is Drude's, unscreened. All electrons are taken to have one mean free path λ, which isn't calculated. Correlations that make electrons heavier are left out."], "structure": {"cell": {"a": 9.357, "b": 5.422, "c": 14.234, "beta": 102.69}, "sites": [["Ti", "8f", 0.0568, 0.0843, 0.917], ["Mo", "8f", 0.1096, 0.4187, 0.0779], ["Mo", "8f", 0.2226, 0.4165, 0.4217], ["In", "4e", 0, 0.5742, 0.25], ["In", "8f", 0.1708, 0.0877, 0.2493], ["C", "4c", 0.25, 0.25, 0], ["C", "8f", 0.0816, 0.2435, 0.5002]], "relaxed_in": "r²SCAN", "starting_structure": "a calculated one from the Open Quantum Materials Database"}, "values": {"plasma_frequency_eV": 2.49, "rms_fermi_velocity_1e5_m_per_s": 2.7, "resistivity_times_mean_free_path_1e-16_ohm_m2": 22.4, "lowest_plasma_frequency_eV": 2.0, "highest_plasma_frequency_eV": 2.84, "resistivity_times_mean_free_path_along_best_axis_1e-16_ohm_m2": 18.1, "resistivity_times_mean_free_path_along_worst_axis_1e-16_ohm_m2": 32.7}, "ground_state": {"method": "r²SCAN", "program": "dft", "energy_above_hull_meV_per_atom": 73, "magnetic_order": "none"}, "notes_on_the_results": {"notes": ["The plasma frequency is 2.84 eV at 2° from a, 2.57 along b and 2.00 at 2° from the normal to the ab plane, with a root mean square of 2.49. On their own k-mesh, these sums have 0.48 states per eV and atom at the Fermi level.", "The resistivity times λ is 18.1 × 10⁻¹⁶ Ω m² at 2° from a, 20.9 along b and 32.7 at 2° from the normal to the ab plane, with a harmonic mean of 22.4."]}, "run_times": {"this_property": ["r²SCAN single point with band energies, 13 runs (24 atoms, 144 k-points): from 30 s (bands at 64 k-points) to 2.3 min (bands at 320 k-points) on 16 vCPUs, summing to 18 min.", "BoltzTraP2, band interpolation and Boltzmann transport, 4 runs (24 atoms, 13 bands): from 3 s (64 irreducible k-points) to 9 s (1,214 irreducible k-points) on 4 vCPUs (AMD EPYC), summing to 21 s.", "BoltzTraP2, band interpolation and Boltzmann transport (24 atoms, 13 bands, 3,589 irreducible k-points): 33 s on 32 vCPUs (AMD EPYC).", "Together these used 5.1 vCPU-hours."]}}